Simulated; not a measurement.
{"formula": "Y2OI3", "space_group": "C2/m", "property": "band gap under pressure", "method": {"name": "r²SCAN+rVV10, from cells of slightly less and more volume with the shape and atoms relaxed, at 0 K", "program": "dft", "known_error": "In our tests of r²SCAN on nine mostly stiff crystals without moments, the gap's dE/d ln V was on average 1.0 eV from the measured one and its dE/dP 7 meV per GPa, though a soft crystal's error per GPa can be many times that."}, "notes": ["Its molecules, chains or layers are only weakly bound to one another, so the modulus, and any slope per GPa, is rough.", "The slopes leave out spin–orbit coupling, which can change them."], "caution": "Some of these results are doubtful; see the notes after them.", "values": {"gap_slope_with_pressure_meV_per_GPa": -56.4, "gap_slope_with_log_volume_eV": 0.91, "least_direct_gap_slope_with_log_volume_eV": 0.67, "hydrostatic_bulk_modulus_GPa": 16.2}, "structure": {"cell": {"a": 18.897, "b": 4.033, "c": 10.915, "beta": 110.52}, "sites": [["Y", "4i", 0.0768, 0, 0.4668], ["Y", "4i", 0.4229, 0, 0.2556], ["O", "4i", 0.0466, 0, 0.6462], ["I", "4i", 0.1447, 0, 0.9682], ["I", "4i", 0.295, 0, 0.3677], ["I", "4i", 0.4175, 0, 0.7532]], "relaxed_in": "r²SCAN+rVV10", "starting_structure": "a calculated one from the Alexandria database"}, "ground_state": {"method": "r²SCAN+rVV10", "program": "dft", "energy_above_hull_meV_per_atom": 42, "band_gap_eV": 0.57, "band_gap_with_spin_orbit_eV": 0.57, "magnetic_order": "none"}, "notes_on_the_results": {"notes": ["With 2% less and more volume (steps of 0.02 in ln V), and the shape and atoms relaxed, the pressure changes by +0.36 and −0.29 GPa, which is a bulk modulus of 16.2 GPa. Each 1% of volume changes a by 0.49%, b by 0.10% and c by 0.40%, and the angles too.", "The r²SCAN+rVV10 gap changes by −19 meV when squeezed and by +18 meV when stretched, so dE/d ln V is 0.91 eV and dE/dP is −56.4 meV per GPa.", "The least direct gap changes by −14 meV when squeezed and by +13 meV when stretched, so its dE/d ln V is 0.67 eV and its dE/dP is −41.2 meV per GPa.", "A slope of under 1 eV in the volume is within the method's error, so even its sign is unsure.", "The remaining notes are on the crystal's structure and ground state.", "At its size, the gap in r²SCAN+rVV10 is typically 20 to 40% too narrow, by our tests, and can be under half the real one."]}, "run_times": {"this_property": ["r²SCAN+rVV10 relaxation in a fixed cell, 9 runs (12 atoms, 108 k-points): from 9 s (3 steps) to 37 s (5 steps) on 16 vCPUs, summing to 2.8 min.", "r²SCAN+rVV10 single point with band energies, 3 runs (12 atoms, 60 k-points, bands at 38 k-points): 10 to 13 s each on 16 vCPUs (Intel Xeon), summing to 34 s.", "Together these used 54 vCPU-minutes."]}}